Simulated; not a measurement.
{"material": "amorphous Si₆₉B₃₁ oxynitride with 15% N", "nominal_atomic_percent": {"B": 11.41, "N": 9.48, "O": 53.71, "Si": 25.4}, "how_its_cells_were_made": "The learned potential PET-MAD-S 1.6 cooled 6 melts of about 100 atoms (starting temperature 4000 to 4400 K) at 110 to 120 K/ps, with its pressure corrected to DFT's, to 45% of their starting temperature, and then to 300 K in a few ps. VASP, in r²SCAN+rVV10 without spin, then relaxed each glass's atoms and volume at 0 K. Springs kept the hot anions from pairing. So fast a quench leaves more disorder than a real glass has, and the composition may really crystallise or unmix.", "caution": "Some of these results are doubtful; see the notes after them.", "cell": "Number 5 of 6. One cell's values scatter about the glass's.", "atoms_in_the_cell": {"B": 11, "N": 9, "O": 53, "Si": 25}, "structure": {"method": "A learned potential's quench, last relaxed in r²SCAN+rVV10 by our DFT code.", "cubic_cell_side_angstrom": 11.177, "positions_angstrom": {"B": [[5.99, 4.42, 3.12], [6.04, 9.21, 0.97], [2.16, 3.65, 0.79], [6.39, 10.13, 7.09], [11.11, 4.23, 2.22], [8.62, 4.6, 2.99], [7.24, 3.02, 1.65], [2.36, 1.34, 10.99], [0.16, 3.17, 8.81], [0.51, 1.77, 1.27], [3.76, 3.01, 10.03]], "N": [[7.9, 1.77, 1.96], [2.51, 9.06, 10.27], [9.81, 3.76, 2.57], [5.29, 3.39, 3.91], [7.36, 10.51, 7.84], [7.34, 4.15, 2.57], [9.74, 0.5, 8.77], [2.79, 2.72, 11.12], [7.63, 5.07, 7.17]], "O": [[0.47, 7.66, 9.14], [8.28, 8.17, 3.61], [4.78, 8.78, 1.28], [4.91, 2.27, 9.96], [10.51, 1.34, 1.68], [10.0, 10.02, 4.19], [7.62, 3.18, 5.24], [2.84, 0.58, 10.03], [6.63, 6.76, 4.99], [5.46, 1.43, 5.35], [6.41, 3.21, 0.6], [3.51, 3.94, 9.1], [5.46, 0.93, 2.66], [9.86, 4.58, 6.4], [0.6, 2.11, 8.06], [8.58, 2.43, 7.44], [2.55, 5.52, 7.23], [9.56, 9.01, 8.35], [2.73, 7.23, 2.34], [7.63, 10.67, 3.3], [6.4, 10.56, 0.99], [7.03, 8.33, 0.65], [2.59, 6.3, 9.69], [3.46, 8.01, 6.8], [5.45, 5.66, 2.97], [9.58, 6.39, 8.48], [3.6, 10.34, 8.06], [9.26, 9.47, 1.6], [5.1, 6.1, 7.73], [1.34, 0.94, 0.66], [6.33, 4.33, 9.34], [5.42, 9.72, 6.33], [5.52, 3.64, 6.83], [8.82, 5.66, 3.8], [0.9, 4.31, 8.98], [7.66, 2.05, 9.84], [2.93, 9.87, 2.89], [10.12, 3.1, 9.47], [4.15, 6.02, 5.25], [9.04, 7.12, 5.95], [1.0, 0.16, 4.01], [8.33, 10.12, 10.37], [10.89, 0.31, 6.29], [1.09, 10.68, 8.42], [4.7, 8.11, 3.76], [0.87, 3.2, 1.48], [2.57, 4.89, 1.05], [0.5, 5.44, 2.38], [3.26, 1.22, 3.85], [2.98, 10.27, 5.47], [1.06, 7.04, 0.39], [9.84, 1.46, 4.14], [9.42, 7.78, 10.7]], "Si": [[6.36, 2.95, 10.18], [3.8, 6.43, 6.78], [8.18, 6.93, 4.58], [6.88, 0.37, 2.16], [2.33, 5.03, 8.76], [6.01, 2.98, 5.45], [9.09, 5.93, 7.05], [6.1, 4.84, 7.81], [4.79, 1.73, 3.87], [8.69, 10.31, 8.8], [1.73, 7.64, 10.16], [10.72, 0.2, 4.71], [9.44, 2.05, 2.67], [0.03, 0.56, 7.88], [8.52, 8.92, 0.25], [2.56, 10.93, 4.06], [8.83, 9.59, 3.17], [3.74, 8.52, 2.5], [3.81, 9.58, 6.67], [8.47, 3.72, 6.52], [1.73, 6.22, 1.56], [9.0, 2.01, 8.94], [2.47, 10.33, 9.27], [10.07, 7.74, 9.21], [5.2, 6.66, 4.23]]}}, "density": {"method": "The volume that VASP's r²SCAN+rVV10 gave after the learned potential's quench.", "known_error": "It was 4% from the measured density (root mean square) in 45 oxide glasses and dense films.", "g_per_cm3": 2.13}, "thermal_conductivity": {"method": "Calculated by the harmonic theory of Allen and Feldman, in r²SCAN+rVV10 without spin, by our plane-wave PAW DFT code. That relaxed the cell's atoms again at its volume, to 0.003 eV/Å, and found its force constants by perturbation theory, at 500 eV and Γ. They were interpolated to 4×4×4 wavevectors, with the long-ranged forces of the Born charges. A mode's diffusivity sums its couplings to the others by the heat flux, and we gave that sum's delta function a Gaussian's standard deviation of 1.7 meV, which is four spacings of the lower half of the modes. The modes have Bose–Einstein statistics, and the structure is frozen at every temperature. Anharmonicity, the long free paths of sound waves, any electrons' heat and a film's interfaces are left out.", "known_error": "It usually reads low, and it failed its check on films. For about 55 bulk oxide glasses at room temperature, it gave a median 0.8 of the measured value, and 0.65 to 1.1 for eight in ten. About a quarter of those were measured as diffusivities, which we multiplied by our own heat capacities. For 19 oxide and nitride films the median was 0.8 too, but that range was 0.5 to 1.6, and it predicted the changes between one laboratory's films no better than assuming none. In–Zn and In–Ga–Zn oxides read 0.45 to 0.75, and no oxide of Hf or Zr could be checked. Other temperatures are nearly unchecked, and the cold values can be much lower still, as Si₃N₄'s was at 100 K.", "at_300_k_w_per_m_k": 0.859, "along_x_y_and_z_at_300_k_w_per_m_k": [0.912, 0.925, 0.739], "by_temperature_w_per_m_k": {"100 K": 0.405, "150 K": 0.575, "200 K": 0.698, "250 K": 0.789, "300 K": 0.859, "400 K": 0.955, "500 K": 1.02, "600 K": 1.06}}, "dielectric_response": {"method": "Perturbation theory in r²SCAN+rVV10 by our DFT code, on a shifted 2×2×2 mesh, with the ions' part from the harmonic modes at Γ. One soft mode can dominate that part in a cell.", "known_error": "These weren't themselves checked against measurements. In 356 oxide cells both constants were a median 2% above those of a method in VASP, whose static constant erred by about 25% against measured oxides. That one was 1.6 to 1.8 times too high for five of nine films with much La or Zr, and only 0.4 to 0.6 of the four highest measured constants, those of Nb₂O₅, SrTa₂O₆, LaLuO₃ and a bismuth borate.", "electronic_dielectric_constant": 2.28, "static_dielectric_constant": 3.88, "mean_born_charges_e": {"B": 2.07, "N": -1.85, "O": -1.63, "Si": 3.21}}, "notes_on_the_results": {"caution": ["In this cell, as last relaxed in r²SCAN+rVV10 by our DFT code, boron has only two neighbours within 2 Å at 1 of 11 sites. The learned potential's fast quench often leaves such atoms, which a real glass needn't have. In r²SCAN+rVV10, cells with them typically have a harmonic mode at 1,800 to 2,100 cm⁻¹, which cells without them lack."]}, "run_times": ["r²SCAN+rVV10 relaxation, perturbation theory with a field and Allen–Feldman sums in our DFT code (98 atoms): 400 s on 16 vCPUs (AMD EPYC)."]}